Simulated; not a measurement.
{"formula": "Na2Cu(SO4)2·6H2O", "space_group": "P2_1/c", "property": "electric field gradients and quadrupole couplings", "method": {"name": "r²SCAN+U (U = 3 eV on Cu)", "program": "dft", "known_error": "In our tests on 74 crystals, none a known magnet or with a U, 83 quadrupole couplings lay typically 10% from the measured ones, but small ones can be far off, and in four salts with nearly degenerate d orbitals Fe's Mössbauer splittings were mostly 1.6 to 3 times too large."}, "notes": ["The gradients are for atoms at rest. Vzz is the tensor's principal value of largest size. A coupling is the size of eQVzz/h, for the isotope's tabulated quadrupole moment Q (Stone, IAEA, INDC(NDS)-0833, 2021). A site's number counts its element's sites in the structure's order.", "The gradients are those of the magnetic state, whose order, uneven filling of the orbitals or slight distortion can give a site a gradient or an asymmetry that the structure's symmetry forbids. Where it makes a site's atoms differ, the largest is given. An NQR line leaves out the hyperfine field of that order, which would split it.", "Our tests had no ²H. Where water or a CH₃, NH₃ or NH₄ group turns, a measured coupling is an average, and can be far smaller.", "The remaining notes are on the crystal's structure and ground state.", "In our tests on ten oxides and oxychlorides of divalent Cu, the gap in r²SCAN with a U missed measured ones by 0.4 eV on average, and was from 1.0 too narrow to 0.4 too wide.", "r²SCAN+U can choose the wrong magnetic order, or give one to a crystal that really has none."], "caution": "Some of these results are doubtful; see the notes after them.", "values": {"sites": {"Na": {"Vzz_1e21_V_per_m2": 0.96, "asymmetry": 0.96, "isotope": "23Na", "quadrupole_coupling_size_MHz": 2.42, "highest_NQR_line_MHz": 1.39}, "Cu": {"Vzz_1e21_V_per_m2": -20.9, "asymmetry": 0.25, "Vzz_axis": "at 90° to its shortest bond (to O)", "isotope": "63Cu", "quadrupole_coupling_size_MHz": 111, "highest_NQR_line_MHz": 56.2}, "H1": {"Vzz_1e21_V_per_m2": 3.7, "asymmetry": 0.1, "isotope": "2H", "quadrupole_coupling_size_MHz": 0.256, "highest_NQR_line_MHz": 0.198}, "H2": {"Vzz_1e21_V_per_m2": 3.28, "asymmetry": 0.1, "isotope": "2H", "quadrupole_coupling_size_MHz": 0.226, "highest_NQR_line_MHz": 0.175}, "H3": {"Vzz_1e21_V_per_m2": 3.35, "asymmetry": 0.13, "isotope": "2H", "quadrupole_coupling_size_MHz": 0.231, "highest_NQR_line_MHz": 0.181}, "H4": {"Vzz_1e21_V_per_m2": 2.92, "asymmetry": 0.12, "isotope": "2H", "quadrupole_coupling_size_MHz": 0.202, "highest_NQR_line_MHz": 0.157}, "H5": {"Vzz_1e21_V_per_m2": 3.23, "asymmetry": 0.13, "isotope": "2H", "quadrupole_coupling_size_MHz": 0.223, "highest_NQR_line_MHz": 0.175}, "H6": {"Vzz_1e21_V_per_m2": 3.22, "asymmetry": 0.11, "isotope": "2H", "quadrupole_coupling_size_MHz": 0.223, "highest_NQR_line_MHz": 0.173}, "S": {"Vzz_1e21_V_per_m2": -0.83, "asymmetry": 0.4, "isotope": "33S", "quadrupole_coupling_size_MHz": 1.39, "highest_NQR_line_MHz": 0.716}, "O1": {"Vzz_1e21_V_per_m2": 13.6, "asymmetry": 0.06, "isotope": "17O", "quadrupole_coupling_size_MHz": 8.44, "highest_NQR_line_MHz": 2.53}, "O2": {"Vzz_1e21_V_per_m2": -12.2, "asymmetry": 0.92, "isotope": "17O", "quadrupole_coupling_size_MHz": 7.57, "highest_NQR_line_MHz": 2.03}, "O3": {"Vzz_1e21_V_per_m2": -12.8, "asymmetry": 0.67, "isotope": "17O", "quadrupole_coupling_size_MHz": 7.92, "highest_NQR_line_MHz": 2.21}, "O4": {"Vzz_1e21_V_per_m2": 13.3, "asymmetry": 0.12, "isotope": "17O", "quadrupole_coupling_size_MHz": 8.25, "highest_NQR_line_MHz": 2.47}, "O5": {"Vzz_1e21_V_per_m2": -12.4, "asymmetry": 0.63, "isotope": "17O", "quadrupole_coupling_size_MHz": 7.71, "highest_NQR_line_MHz": 2.17}, "O6": {"Vzz_1e21_V_per_m2": 13.5, "asymmetry": 0.04, "isotope": "17O", "quadrupole_coupling_size_MHz": 8.37, "highest_NQR_line_MHz": 2.51}, "O7": {"Vzz_1e21_V_per_m2": 13.5, "asymmetry": 0.15, "isotope": "17O", "quadrupole_coupling_size_MHz": 8.35, "highest_NQR_line_MHz": 2.49}}}, "structure": {"cell": {"a": 5.815, "b": 12.223, "c": 8.718, "beta": 105.47}, "sites": [["Na", "4e", 0.3501, 0.1402, 0.6627], ["Cu", "2a", 0, 0, 0], ["H", "4e", 0.0553, 0.2056, 0.8689], ["H", "4e", 0.07, 0.6287, 0.7686], ["H", "4e", 0.1002, 0.1078, 0.2686], ["H", "4e", 0.3211, 0.646, 0.5401], ["H", "4e", 0.3362, 0.0745, 0.224], ["H", "4e", 0.3351, 0.5648, 0.3976], ["S", "4e", 0.2636, 0.6401, 0.0856], ["O", "4e", 0.0021, 0.6525, 0.0653], ["O", "4e", 0.0734, 0.1351, 0.8213], ["O", "4e", 0.1694, 0.0971, 0.1786], ["O", "4e", 0.31, 0.6114, 0.9326], ["O", "4e", 0.303, 0.569, 0.5027], ["O", "4e", 0.3569, 0.552, 0.2043], ["O", "4e", 0.3872, 0.7433, 0.1475]], "relaxed_in": "r²SCAN+U (U = 3 eV on Cu)", "starting_structure": "a calculated one from the Materials Project"}, "ground_state": {"method": "r²SCAN+U", "program": "dft", "energy_above_hull_meV_per_atom": 4, "magnetic_order": "ferromagnetic", "kind_of_order_is_decided_in_this_method": false}, "notes_on_the_results": {"notes": ["By Löwdin's projections, Cu's d orbitals hold 9.21 electrons, and dxy + dx²−y² − (dxz + dyz)/2 − dz² is −0.73, with z along the axis of Vzz. These counts move charge from anions to cations, so they compare only between sites with like neighbours, and to about 0.03 electron. A positive imbalance makes Vzz more positive, but uneven p orbitals, which aren't counted, often outweigh it.", "Where the asymmetry is near 1, Vzz's sign and axis say little.", "The remaining notes are on the crystal's structure and ground state.", "The crystal's relaxation moved far from the starting structure.", "The magnetic order is undecided, since the lowest states are too close to rank with confidence.", "The electrons with a U may settle in several states, and this is the lowest that a search found in this cell."]}, "run_times": {"this_property": ["r²SCAN+U single point with electric field gradients (62 atoms, 84 k-points, spin-polarised): 2.2 min on 16 vCPUs (Intel Xeon).", "r²SCAN+U single point (62 atoms, 84 k-points, spin-polarised): 2.7 min on 16 vCPUs (Intel Xeon).", "Together these used 79 vCPU-minutes."]}}